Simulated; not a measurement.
{"formula": "Sc3RhIn2Al3", "space_group": "P-62m", "property": "orbital make-up of the electronic states", "method": {"name": "r²SCAN, with Löwdin's projections of the states", "program": "our DFT code", "known_error": "In our tests on 61 crystals, our DFT code and VASP agreed within 0.05 eV on a centre and 1 point on a share nine times in ten, but another choice of orbitals often changes a share by 10 to 60% of itself, and typically moves a centre by 0.1 eV, or by 0.3 for an early metal's d and 0.7 for a metal's p."}, "notes": ["Our DFT code projects the states on free atoms' orbitals, made orthogonal by Löwdin's method, and our own script averages over energy, so counts and shares are approximate.", "A shell's centre is the mean energy of the middle 80% of its filled states, over all its element's atoms, and its marks are the means around their 10% and 90% points. Its count includes its share of the bonds, so a formally empty shell has one too.", "Energies are from the Fermi level, and states are counted down to −12 eV, or −17 for Sc 3d, In 5s, In 5p and Al 3p. A shell may have gaps between its marks, so its centre is a mean and needn't be a level. Weight in a distant band can pull a mark far out, and the centre too.", "Densities of states are of both spins, and are converged to about 5%, except beside narrow peaks and in dips. Those at the Fermi level are averaged over about 0.1 eV, so beside a steep edge they take in its tail.", "The rest of the states lies in shells that aren't named, such as most elements' outer s, or in no orbital, as between the atoms. Most metals' empty p shells aren't projected on, so their neighbours' counts and shares take in part of that weight.", "The d shell of Sc is wide enough to take in part of the neighbours' states, so its weight in the filled states and at the Fermi level can be too high.", "These states are calculated without spin–orbit coupling, which would split In 5p."], "structure": {"cell": {"a": 6.914, "c": 4.22}, "sites": [["Sc", "3f", 0.3992, 0, 0], ["Rh", "1a", 0, 0, 0], ["In", "2d", "1/3", "2/3", 0.5], ["Al", "3g", 0.7738, 0, 0.5]], "relaxed_in": "r²SCAN", "starting_structure": "a calculated one from the Alexandria database"}, "values": {"filled_shells": {"Sc 3d": {"electrons_per_atom": 1.8, "centre_eV": -1.6, "lower_mark_eV": -4.9, "upper_mark_eV": -0.3}, "Rh 4d": {"electrons_per_atom": 8.4, "centre_eV": -2.7, "lower_mark_eV": -4.1, "upper_mark_eV": -1.4}, "In 5s": {"electrons_per_atom": 1.1, "centre_eV": -6.11, "lower_mark_eV": -8.3, "upper_mark_eV": -2.7}, "In 5p": {"electrons_per_atom": 2.6, "centre_eV": -2.37, "lower_mark_eV": -6.1, "upper_mark_eV": -0.5}, "Al 3p": {"electrons_per_atom": 2.3, "centre_eV": -3.09, "lower_mark_eV": -7.0, "upper_mark_eV": -0.6}}, "states_at_the_fermi_level_per_eV_per_atom": 0.29, "mean_states_per_eV_per_atom_in_ranges_from_the_fermi_level": {"−1.5 to 0 eV": 0.63, "−0.3 to 0 eV": 0.39, "0 to 0.3 eV": 0.27, "0 to 1.5 eV": 0.49}, "shares_at_the_fermi_level_percent": {"Sc 3d": 48, "Al 3p": 21, "In 5p": 14, "Rh 4d": 6, "In 5s": 1, "the rest": 9}, "states_at_the_fermi_level_per_eV_per_atom_of_its_element": {"Sc 3d": 0.42, "Rh 4d": 0.16, "In 5s": 0.008, "In 5p": 0.19, "Al 3p": 0.18}}, "ground_state": {"method": "r²SCAN", "program": "our DFT code", "energy_above_hull_meV_per_atom": 37, "magnetic_order": "none"}, "notes_on_the_results": {"notes": ["Within 1.5 eV of the Fermi level the density of states, per eV and atom and averaged over about 0.1 eV, is highest (0.99) at −0.55 eV. It stays above half of that from −1.98 to −0.33 eV, which reaches beyond those 1.5 eV. Within 1.5 eV of the Fermi level it is lowest (0.26) at +0.20 eV."]}, "run_times": {"this_property": ["Our DFT code, r²SCAN single point with density of states (9 atoms, 324 k-points, 1,936-point k-mesh for the density of states): 23 s on 16 vCPUs (AMD EPYC)."]}}